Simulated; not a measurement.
{"formula": "CrPoBr", "space_group": "P3m1", "property": "one free layer's structure and bands, and the energy to peel it off the crystal", "method": {"name": "r²SCAN+rVV10, with HSE06 for the gap that is marked so", "program": "dft", "known_error": "Layers with moments or a Hubbard U are all but untested against measurement, and in our tests of r²SCAN+rVV10 on others its exfoliation energies lay within the wide scatter of measurements for three crystals and 35% under the one measurement for a fourth, the gaps of 11 monolayers were on average a fifth narrower than tunnelling spectra give on a substrate (which itself narrows them), and the ionisation energies of three dichalcogenides were within 0.15 eV of the usual values on a substrate, so that with the narrow gaps their affinities came out 0.4 to 0.6 eV too large, while wide-gap BN's ionisation energy was 1.5 eV too small. Those tests were all without HSE06."}, "notes": ["A layer's two faces differ, and the crystal's layers all point one way, so the free layer's energy includes that of the field across it, which the crystal lacks.", "The layer is polar, so its ionisation energies and affinities are for its lower face and then its upper one, by the heights in its structure.", "The layer's other figures leave out spin–orbit coupling.", "The free layer keeps the order of spins that it has within the crystal, and no other was tried.", "The layer was relaxed with about 14 Å of vacuum between its images, keeping its symmetry, and wasn't tested for distortions or unstable vibrations. Its cell is converged to about 0.3% by its stress, with any steps made between relaxations in fixed cells.", "The space group and the ground state are the bulk crystal's, as are the sizes of the errors in the later notes, though their warnings about the method hold for the layer too.", "The remaining notes are on the crystal's structure and ground state.", "Nearly all the compounds of Po from which the hull is built are copies of like elements' compounds, so a missing competing phase is likelier than usual.", "Without spin–orbit coupling, the gap in r²SCAN+rVV10 of a compound of Pb, Bi or Po can be far wider than the real one, as it is in PbTe and Bi₂Te₃.", "With spin–orbit coupling a gap in r²SCAN+rVV10 is usually too narrow, so it needn't be nearer the real one than the gap without.", "r²SCAN+rVV10 can choose the wrong magnetic order, or give one to a crystal that really has none."], "caution": "Some of these results are doubtful; see the notes after them.", "values": {"exfoliation_energy_meV_per_Å2": 16.0, "exfoliation_energy_meV_per_atom": 68, "layer_band_gap_eV": 0.44, "layer_gap_is_direct": false, "layer_least_direct_gap_within_one_spin_eV": 1.62, "layer_valence_top_at": "Γ", "layer_conduction_bottom_at": "K", "layer_band_gap_hse06_eV": 0.63, "layer_band_gap_with_spin_orbit_eV": 0.0, "layer_ionisation_energy_eV": [4.88, 4.59], "layer_electron_affinity_eV": [4.44, 4.16], "layer_step_in_vacuum_level_eV": 0.28, "layer_magnetic_order": "ferromagnetic", "layer_net_moment_μB_per_formula_unit": 3.0, "layer_thickness_between_outermost_nuclei_Å": 3.14, "layer_strain_when_freed_percent": -0.2, "layer_spacing_in_the_crystal_Å": 6.53, "shortest_contact_between_layers_Å": 4.05}, "structure": {"free_layer": {"layer_group_in_its_standard_setting": "p3m1", "cell": {"a": 3.835, "b": 3.835, "gamma": 120.0}, "columns": ["element", "x", "y", "height_Å", "moment_within_its_sphere_μB"], "atoms": [["Cr", 0.0, 0.0, -0.092, 3.25], ["Po", 0.6667, 0.3333, 1.571, -0.27], ["Br", 0.3333, 0.6667, -1.571, -0.02]], "relaxed_in": "r²SCAN+rVV10"}, "bulk_crystal": {"cell": {"a": 3.842, "c": 6.533}, "sites": [["Cr", "1a", 0, 0, 0], ["Po", "1b", "1/3", "2/3", 0.2541], ["Br", "1c", "2/3", "1/3", 0.7728]], "relaxed_in": "r²SCAN+rVV10", "starting_structure": "a guess, made by putting other elements into another crystal's structure, with its cell estimated from like compounds, by learned potentials and a fit to DFT's volumes"}}, "ground_state": {"method": "r²SCAN+rVV10", "program": "dft", "energy_above_hull_meV_per_atom": 0, "magnetic_order": "ferromagnetic"}, "notes_on_the_results": {"notes": ["The edges of the layer's gap belong to opposite spins.", "Where the edges lie is less sure than the gap, since other valleys may come close.", "In HSE06, by the DFT code, at the same positions and without spin–orbit coupling or a dipole correction, the layer's gap is 0.63 eV. The crystal's gap in HSE06 is 0.36 eV.", "In the DFT code's r²SCAN+rVV10, with no dipole correction, the layer's gap is none, or under 0.05 eV, with spin–orbit coupling and 0.44 eV without. The run with the coupling was started with the spins along the layer's normal. The coupling may have inverted the bands, which wasn't tested.", "The shortest contact between the crystal's layers is Po–Br, which may be partly a chemical bond, unlike those in the van der Waals crystals of our tests."]}, "run_times": {"this_property": ["r²SCAN+rVV10 single point, 6 runs (3 atoms, spin-polarised): from 20 s (64 k-points, cell with vacuum) to 75 s (384 k-points) on 4 vCPUs (Intel Xeon), summing to 4.0 min.", "r²SCAN+rVV10 relaxation in a fixed cell, 3 runs (3 atoms, 64 k-points, spin-polarised, cell with vacuum): from 48 s (3 steps) to 63 s (5 steps) on 4 vCPUs (Intel Xeon), summing to 2.7 min.", "r²SCAN+rVV10 single point with band energies, 7 runs (3 atoms, spin-polarised, cell with vacuum): from 31 s (64 k-points, bands at 15 k-points) to 58 s (64 k-points, bands at 96 k-points) on 4 vCPUs (Intel Xeon), summing to 5.5 min.", "HSE06 single point with band energies, 4 runs (3 atoms, spin-polarised): from 29 s (144 k-points, bands at 3 k-points) to 60 s (36 k-points, bands at 4 k-points, cell with vacuum) on 16 vCPUs, summing to 3.1 min.", "PBEsol+U single point, 12 runs (3 atoms, spin-polarised): from 5 s (16 k-points, cell with vacuum) to 11 s (36 k-points) on 4 vCPUs (Intel Xeon), summing to 99 s.", "PBEsol+U search for the lowest filling of the orbitals, 2 runs (3 atoms, spin-polarised, light settings): 5 s (36 k-points) and 38 s (16 k-points, cell with vacuum) on 4 vCPUs (Intel Xeon).", "r²SCAN+rVV10+SOC single point with band energies (3 atoms, 98 k-points, bands at 19 k-points, cell with vacuum): 1.8 min on 4 vCPUs (Intel Xeon).", "Together these used 1.9 vCPU-hours."]}}